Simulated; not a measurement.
{"formula": "Mg2GaSbN4", "space_group": "Pmn2_1", "property": "point defect", "of": {"defect": "Al on Mg's site"}, "method": {"name": "r²SCAN supercell at one k-point, searched from several starting structures in PBEsol, corrected for its size, and set against HSE06's band edges", "program": "VASP 6.6.1, with our DFT code for the band edges and the permittivity, and pydefect 0.10.1 for the correction"}, "notes": ["Charges from +1 to −1 were calculated, in a supercell of 64 atoms whose images lie 10.3 Å apart. There, at one mean-value k-point, away from Γ, VASP relaxed eleven defect structures with PBEsol, and then, with r²SCAN, the best at each charge that the defect held. A relaxation stops, often at its first step in the second functional, once it is predicted to gain under 4 meV more in the first or 8 meV in the second, and that gain is counted. One that runs out of steps may have up to 50 meV left. The size correction (after Kumagai and Oba) uses a static permittivity of 7.9 to 9.8 by axis.", "The remaining notes are on the crystal's structure and ground state.", "The gap in r²SCAN is typically 20 to 30% too narrow, by our tests."], "caution": "Some of these results are doubtful; see the notes after them.", "structure": {"cell": {"a": 6.55, "b": 5.872, "c": 5.34}, "sites": [["Mg", "4b", 0.2497, 0.1658, 0], ["Ga", "2a", 0, 0.3377, 0.4949], ["Sb", "2a", 0, 0.6579, 0.9945], ["N", "2a", 0, 0.3436, 0.1298], ["N", "2a", 0, 0.6499, 0.6212], ["N", "4b", 0.2482, 0.1757, 0.6063]], "relaxed_in": "r²SCAN", "starting_structure": "a calculated one from the Alexandria database"}, "values": {"host_band_gap_eV": 2.64, "stable_charges": [1, 0], "transition_levels": [{"charges": "+1/0", "above_valence_band_eV": 2.61, "below_conduction_band_eV": 0.03, "kind": "shallow donor"}], "formation_energy_with_fermi_level_at_valence_band_top_eV": {"+1": -1.11, "0": 1.5}, "formation_energy_with_fermi_level_in_mid_gap_eV": 0.21, "growth_for_these_energies": {"chemical_potentials_from_elements_at_0_K_eV": {"Al": -3.36, "Mg": -1.49}, "in_equilibrium_with": ["elemental Sb", "solid Mg₂SbN₃ from the Materials Project", "solid Mg₃N₂ from the Materials Project", "solid Mg₂AlSbN₄ from our own calculations"]}}, "ground_state": {"method": "r²SCAN", "program": "our DFT code", "energy_above_hull_meV_per_atom": 0, "magnetic_order": "none"}, "notes_on_the_results": {"notes": ["Aligned by the mean electrostatic potential, HSE06's valence-band top lies 0.58 eV below r²SCAN's, and its conduction-band bottom 0.20 eV above r²SCAN's, whose gap is 1.86 eV with the supercell's settings. These values leave out spin–orbit coupling, which hardly changes the ground state's gap. Unless it is said below, a deep level stays put while those edges move, so its depth changes by that edge's shift.", "The level (+1/0) is shallow: no deeper state of its electron was found by a search that began in PBEsol, and a hydrogen-like model with a calculated band mass of 0.2 free-electron masses binds it by roughly 0.034 eV.", "At a charge of +1, it has 4 N at 1.91 to 1.94 Å, where Mg had 4 N at 2.06 to 2.10 Å.", "By these energies the crystal can't form from N₂ at 1000 K and 1 bar (−1.03 eV for N), so the growth that needs the least of that gas is taken, whether or not it is the best.", "At a charge of −1 the extra electrons spread widely from each of the search's usual starting structures that settled in PBEsol, whose conduction band lies too low. So four distorted starting structures were relaxed again at a k-point where that band lies 0.68 eV higher. The lowest structure that kept those electrons localised was relaxed in r²SCAN at the usual k-point, and kept them there too.", "With the Fermi level at the valence-band top, the formation energy is 5.54 eV at a charge of −1. By these runs that charge is never stable, and in a larger cell the defect may not keep it.", "With the Fermi level less than 1.11 eV above the valence-band top its energy is below zero, so it would form until it had pushed the Fermi level back.", "Only the nearest neighbours are listed, so longer bonds may be left out. HSE06 often makes so wide a gap too narrow, by a few tenths of an eV or, in the widest, by over 2 eV, so levels may lie further from one edge or both than is given, and one just inside the true gap may be missed. The edges' error also passes into the formation energies of charged states, and of those with a shallow or localised carrier."], "on_the_method": {"known_error": "Twenty donors' levels were 0.15 eV from measured ones on average, but the seven deeper than 0.1 eV were 0.4 off and the worst 1.4; formation energies were 0.5 eV off for Schottky and Frenkel pairs, nearly all in halides, and a like calculation of neutral oxygen vacancies was 0.8 eV off."}}, "run_times": {"this_property": ["Our DFT code, r²SCAN single point (16 atoms, 48 k-points): 5 s on 4 vCPUs (AMD EPYC 9R45).", "Our DFT code, HSE06 single point with band energies (16 atoms, 54 k-points, bands at 2 k-points): 60 s on 16 vCPUs (AMD EPYC).", "Our DFT code, r²SCAN single point with band energies (16 atoms, 108 k-points, bands at 4 k-points): 16 s on 4 vCPUs (AMD EPYC).", "Our DFT code, r²SCAN DFPT Γ-point phonons, permittivity and Born charges with their ground state (16 atoms, 72 k-points, 336-point k-mesh for the density and further k-points of its own for the field's response): 1.8 min on 16 vCPUs (AMD EPYC).", "pydefect, finite-size charge corrections, 11 runs: 2 s each on 4 vCPUs (Intel Xeon), summing to 22 s.", "Its runs, timed or not, include those on the perfect crystal, and any on an element, but not those behind its hull of competing phases."]}}